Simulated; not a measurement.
{"series": "Ir(CH2CHCH2)3* + O* → Ir(CH2CHCH2)2(CH2CHCH)* + OH* on Ir(111)", "what_changes": "the layer that covers the face", "about": "These values are gathered from the members' own records, and the series may have further members that aren't given here. A pair of members is compared in the methods that have both. The methods disagree on it if two put it in opposite orders, each by more than any stated margin, and it's otherwise too close to tell if one is within that margin. Signs are counted likewise. A percentage is null where the mean size is within the margin. Agreement between methods doesn't show that they're right.", "quantities": [{"quantity": "the top above the reactants, in eV", "methods_and_checks": ["Plane-wave PAW DFT. rev-vdW-DF2 made the structures and vibrations, from starts that learned potentials proposed, and r²SCAN+rVV10, optB88-vdW and RPBE are single points on those structures. optB88-vdW is close kin to rev-vdW-DF2, so their agreement shows little. RPBE has no dispersion, so it binds large fragments too weakly, to the slab and to each other. A star marks what is adsorbed. Energies are electronic, with no zero-point energy unless they say so. PET-MAD ran with D3 dispersion. A covered cell keeps its whole layer, and no barrier to getting through that is counted. Against 15 barriers of small molecules on Ru, Rh, Ir and NiAl, derived from measurements (three are those of functionals that match molecular beams, one of them RPBE), the mean absolute error was 0.41 eV (46% of the mean size) in rev-vdW-DF2, 0.50 (55%) in r²SCAN+rVV10, 0.35 (39%) in optB88-vdW and 0.16 (18%) in RPBE. On average rev-vdW-DF2 put the 7 from the gas 0.56 eV (77%) too low, the 5 splittings on the surface 0.29 eV (31%) too low and the 3 recombinations 0.28 eV (22%) too high. In rev-vdW-DF2, 29 differences between them of over 0.2 eV (0.87 on average) were 58% off, and 86% had the right sign. So rev-vdW-DF2 missed our pass mark (0.2 eV and 25%, with differences under 50% off and 85% right in sign). RPBE met it. Trends between faces are barely tested. No measured case had a halogen, a precursor or a large ligand, or was on Mo or a silicide. That check is of clean faces. Among spectators only two values were checked, water's binding among O on Ru and CO's barrier to burning among O on Rh (with 0.44 of a layer, against the measured 0.5), and the mean absolute error was 0.18 eV (20% of the mean size) in rev-vdW-DF2, 0.33 (37%) in r²SCAN+rVV10, 0.18 (21%) in optB88-vdW and 0.27 (30%) in RPBE. These are too few for a pass."], "members": [{"member": "none", "rev-vdW-DF2": 0.97, "r²SCAN+rVV10": 0.95, "optB88-vdW": 1.04, "RPBE": 1.13}, {"member": "O*, 8 in the cell, or 5.0 a nm²", "note": "Its own record lists doubts.", "rev-vdW-DF2": 1.19, "r²SCAN+rVV10": 1.33, "optB88-vdW": 1.2, "RPBE": 1.32}, {"member": "O*, 12 in the cell, or 7.4 a nm²", "rev-vdW-DF2": 0.89, "r²SCAN+rVV10": 0.93, "optB88-vdW": 0.93, "RPBE": 0.96}], "agreement": {"margin": 0.05, "all methods but RPBE": {"on_each_member's_sign": {"agree": 3, "disagree": 0}, "on_each_pair's_order": {"agree": 2, "disagree": 0, "too_close_to_tell": 1}}, "all methods": {"on_each_member's_sign": {"agree": 3, "disagree": 0}, "on_each_pair's_order": {"agree": 2, "disagree": 0, "too_close_to_tell": 1}}, "r²SCAN+rVV10 against rev-vdW-DF2": {"on_each_member's_sign": {"agree": 3, "disagree": 0}, "on_each_pair's_order": {"agree": 2, "disagree": 0, "too_close_to_tell": 1}, "mean_difference": 0.0533, "mean_absolute_difference_as_percent_of_the_mean_size": 6.6, "mean_absolute_difference_in_changes_between_members_as_percent_of_their_mean_size": 53.3}, "optB88-vdW against rev-vdW-DF2": {"on_each_member's_sign": {"agree": 3, "disagree": 0}, "on_each_pair's_order": {"agree": 3, "disagree": 0}, "mean_difference": 0.04, "mean_absolute_difference_as_percent_of_the_mean_size": 3.9, "mean_absolute_difference_in_changes_between_members_as_percent_of_their_mean_size": 20.0}, "RPBE against rev-vdW-DF2": {"on_each_member's_sign": {"agree": 3, "disagree": 0}, "on_each_pair's_order": {"agree": 3, "disagree": 0}, "mean_difference": 0.12, "mean_absolute_difference_as_percent_of_the_mean_size": 11.8, "mean_absolute_difference_in_changes_between_members_as_percent_of_their_mean_size": 30.0}}}]}